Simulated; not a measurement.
{"formula": "La3Ir3Zn2", "space_group": "Cmcm", "property": "Bader charges", "method": {"name": "r²SCAN, with Bader's analysis of the density", "program": "our DFT code", "known_error": "In our tests on over 100 crystals, our DFT code's and VASP's mean charges of an element differed by 0.01 e in the median, and by about 0.3 e at most, in perchlorates, where our DFT code's match a calculation with all the electrons."}, "notes": ["Sites are numbered by element in the order of the structure's list, and are given only where an element's atoms differ by 0.05 e or more.", "A Bader charge is not an oxidation state: in a salt it's usually smaller, and in an alloy it also counts how the atoms share the space.", "Our own script averages the atoms' charges, and gives any maximum of the density on a bond between two like atoms of a non-metal or metalloid to those atoms.", "Electrons between the atoms, as in an electride, count as an atom's unless the density has a maximum there.", "The values leave out spin–orbit coupling."], "structure": {"cell": {"a": 4.12, "b": 11.947, "c": 14.332}, "sites": [["La", "4c", 0, 0.1544, 0.25], ["La", "8f", 0, 0.425, 0.1122], ["Ir", "4c", 0, 0.8265, 0.25], ["Ir", "8f", 0, 0.1019, 0.0415], ["Zn", "8f", 0, 0.2772, 0.5771]], "relaxed_in": "r²SCAN", "starting_structure": "a calculated one from the Alexandria database"}, "values": {"mean_charges_e": {"La": 1.39, "Ir": -1.49, "Zn": 0.14}, "charges_of_unlike_sites_e": {"La1": 1.32, "La2": 1.43, "Ir1": -1.74, "Ir2": -1.36}, "mean_basin_volumes_Å3": {"La": 22.4, "Ir": 26.4, "Zn": 14.9}}, "ground_state": {"method": "r²SCAN", "program": "our DFT code", "energy_above_hull_meV_per_atom": 66, "magnetic_order": "none"}, "run_times": {"this_property": ["Our DFT code, r²SCAN single point with Bader charges (16 atoms, 288 k-points): 23 s on 16 vCPUs (AMD EPYC)."]}}